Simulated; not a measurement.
{"formula": "Ca3IrCu", "space_group": "Pmmn", "property": "electric field gradients and quadrupole couplings", "method": {"name": "r²SCAN", "program": "dft", "known_error": "These runs use's own PAW data, which differ from the ground state's."}, "notes": ["The gradients are for atoms at rest. Vzz is the tensor's principal value of largest size. A coupling is the size of eQVzz/h, for the isotope's tabulated quadrupole moment Q (Stone, IAEA, INDC(NDS)-0833, 2021). A site's number counts its element's sites in the structure's order.", "Spin–orbit coupling is left out, which can move the gradients at and beside Ir. In our tests it moved some heavy elements' by next to nothing, and Bi's in Bi₂Se₃ by over half."], "caution": "Some of these results are doubtful; see the notes after them.", "structure": {"origin_choice": 2, "cell": {"a": 4.318, "b": 8.95, "c": 6.464}, "sites": [["Ca", "2a", 0.25, 0.25, 0.2343], ["Ca", "4e", 0.25, 0.0533, 0.7112], ["Ir", "2b", 0.25, 0.75, 0.461], ["Cu", "2b", 0.25, 0.75, 0.0841]], "relaxed_in": "r²SCAN", "starting_structure": "a calculated one from the Alexandria database"}, "values": {"sites": {"Ca1": {"Vzz_1e21_V_per_m2": 4.72, "asymmetry": 0.5, "isotope": "43Ca", "quadrupole_coupling_size_MHz": 4.66, "highest_NQR_line_MHz": 0.972}, "Ca2": {"Vzz_1e21_V_per_m2": 1.88, "asymmetry": 0.45, "isotope": "43Ca", "quadrupole_coupling_size_MHz": 1.85, "highest_NQR_line_MHz": 0.389}, "Ir": {"Vzz_1e21_V_per_m2": 11.9, "asymmetry": 0.44, "Vzz_axis": "along a", "isotope": "191Ir", "quadrupole_coupling_size_MHz": 234, "highest_NQR_line_MHz": 121}, "Cu": {"Vzz_1e21_V_per_m2": 3.69, "asymmetry": 0.62, "isotope": "63Cu", "quadrupole_coupling_size_MHz": 19.6, "highest_NQR_line_MHz": 10.4}}}, "ground_state": {"method": "r²SCAN", "program": "dft", "energy_above_hull_meV_per_atom": 48, "magnetic_order": "none"}, "notes_on_the_results": {"notes": ["By Löwdin's projections in the DFT code, Ir's d orbitals hold 8.40 electrons, and dxy + dx²−y² − (dxz + dyz)/2 − dz² is −0.05, with z along the axis of Vzz. These counts move charge from anions to cations, so they compare only between sites with like neighbours, and to about 0.03 electron. A positive imbalance makes Vzz more positive, but uneven p orbitals, which aren't counted, often outweigh it.", "The gradient at Ir is less sure than the known error says.", "At Ca1, Ca2 and Cu, a coarser mesh of k-points may change the gradient by up to a quarter, or by 0.04 × 10²¹ V/m² where it is small."]}, "run_times": {"this_property": ["r²SCAN single point with electric field gradients (10 atoms, 1,638 k-points): 6.8 min on 4 vCPUs (Intel Xeon).", "r²SCAN single point with electric field gradients on a coarser k-mesh as a check (10 atoms, 700 k-points): 2.8 min on 4 vCPUs (Intel Xeon).", "r²SCAN single point (10 atoms, 360 k-points): 39 s on 4 vCPUs (AMD EPYC).", "Together these used 41 vCPU-minutes."]}}